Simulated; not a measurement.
{"formula": "C12H13N7O3", "space_group": "P-1", "property": "Bader charges", "method": {"name": "r²SCAN+rVV10, with Bader's analysis of the density", "program": "our DFT code", "known_error": "In our tests on over 100 crystals, our DFT code's and VASP's mean charges of an element differed by 0.01 e in the median, and by about 0.3 e at most, in perchlorates, where our DFT code's match a calculation with all the electrons."}, "notes": ["Sites are numbered by element in the order of the structure's list, and are given only where an element's atoms differ by 0.05 e or more.", "A Bader charge is not an oxidation state: in a salt it's usually smaller, and in an alloy it also counts how the atoms share the space.", "Our own script averages the atoms' charges, and gives any maximum of the density on a bond between two like atoms of a non-metal or metalloid to those atoms.", "The remaining notes are on the crystal's structure and ground state.", "In a crystal of molecules, the gap in r²SCAN+rVV10 was typically 35 to 45% narrower than by G₀W₀ in our tests."], "values": {"mean_charges_e": {"C": 0.86, "H": 0.19, "O": -1.25, "N": -1.3}, "charges_of_unlike_sites_e": {"C1": 1.57, "C2": 0.58, "C3": 0.55, "C4": 0.54, "C5": 0.54, "C6": 0.31, "C7": 1.07, "C8": 0.32, "C9": 1.01, "C10": 1.43, "C11": 1.92, "C12": 0.46, "H1": 0.11, "H2": 0.1, "H3": 0.51, "H4": 0.06, "H5": 0.5, "H6": 0.13, "H7": 0.17, "H8": 0.08, "H9": 0.06, "H10": 0.08, "H11": 0.09, "H12": 0.56, "H13": 0.07, "N1": -1.27, "N2": -1.35, "N3": -1.27, "N4": -1.24, "N5": -1.25, "N6": -1.36, "N7": -1.33}, "mean_basin_volumes_Å3": {"C": 7.5, "H": 5.1, "O": 17.5, "N": 14.1}}, "structure": {"cell": {"a": 7.256, "b": 7.526, "c": 12.583, "alpha": 85.77, "beta": 74.82, "gamma": 70.53}, "sites": [["C", "2i", 0.0286, 0.1042, 0.1366], ["C", "2i", 0.0372, 0.6468, 0.725], ["C", "2i", 0.0462, 0.1638, 0.2433], ["C", "2i", 0.0687, 0.2818, 0.4317], ["C", "2i", 0.152, 0.0921, 0.4004], ["C", "2i", 0.2675, 0.1335, 0.6742], ["C", "2i", 0.3029, 0.4567, 0.0658], ["C", "2i", 0.4264, 0.5448, 0.3651], ["C", "2i", 0.4289, 0.3767, 0.2029], ["C", "2i", 0.4165, 0.9665, 0.8231], ["C", "2i", 0.4213, 0.7954, 0.6589], ["C", "2i", 0.4784, 0.2134, 0.1428], ["H", "2i", 0.0788, 0.3295, 0.5088], ["H", "2i", 0.1129, 0.5442, 0.7781], ["H", "2i", 0.1048, 0.8734, 0.0389], ["H", "2i", 0.1271, 0.1274, 0.6611], ["H", "2i", 0.1938, 0.8298, 0.1581], ["H", "2i", 0.2288, -0.0122, 0.4526], ["H", "2i", 0.2244, 0.5382, 0.007], ["H", "2i", 0.2346, 0.2458, 0.7324], ["H", "2i", 0.3103, 0.5429, 0.44], ["H", "2i", 0.3647, 0.1561, 0.5959], ["H", "2i", 0.3703, 0.6659, 0.3157], ["H", "2i", 0.4002, 0.1892, -0.01], ["H", "2i", 0.4425, 0.4487, 0.6108], ["O", "2i", 0.0707, 0.7774, 0.9189], ["O", "2i", 0.3689, 0.1189, 0.871], ["O", "2i", 0.3816, 0.8043, 0.5693], ["N", "2i", 0.0264, 0.5869, 0.6306], ["N", "2i", 0.1221, 0.924, 0.108], ["N", "2i", 0.1408, 0.0326, 0.3059], ["N", "2i", 0.3204, 0.5283, 0.1554], ["N", "2i", 0.37, 0.9575, 0.7224], ["N", "2i", 0.3946, 0.2695, 0.0547], ["N", "2i", 0.4826, 0.3744, 0.2993]], "relaxed_in": "r²SCAN+rVV10", "starting_structure": "a measured one from the Crystallography Open Database"}, "ground_state": {"method": "r²SCAN+rVV10", "program": "our DFT code", "energy_above_hull_meV_per_atom": 174, "magnetic_order": "none"}, "notes_on_the_results": {"notes": ["The remaining notes are on the crystal's structure and ground state.", "Its volume ends 6% smaller than in the measured structure from which it began. The calculation leaves out thermal and zero-point expansion."]}, "run_times": {"this_property": ["Our DFT code, r²SCAN+rVV10 single point with Bader charges (70 atoms, 75 k-points): 57 s on 16 vCPUs (Intel Xeon)."]}}